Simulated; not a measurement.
{"formula": "CaY2Ru", "space_group": "P4/mmm", "property": "relaxed structure and formation energy", "method": {"name": "r²SCAN", "program": "dft", "known_error": "On alloys and other crystals with few anions or none in our tests, it missed measured formation enthalpies by 0.05 eV per atom and volumes by 1.5% on average. Its competing phases and elements may have used any of our builds. Put on one zero, their energies agreed within 0.13 meV per atom in nine of ten, but about one magnetic run in fifty ended in another state."}, "notes": ["A learned potential took the relaxation's first steps, and DFT finished it. No distortion of lower symmetry was looked for, except any that an order of spins or orbitals brings, so the crystal may be unstable against one.", "In our tests the cohesive energies of 22 transition metals missed by 0.4 eV per atom on average, and a compound carries its elements' errors in proportion.", "The formation energy is relative to fcc Ca, hcp Y (ferromagnetic in r²SCAN, unlike the real metal; the moments lower that metal by about 40 meV per Y atom) and hcp Ru."], "structure": {"cell": {"a": 3.451, "c": 9.575}, "sites": [["Ca", "1a", 0, 0, 0], ["Y", "2h", 0.5, 0.5, 0.3298], ["Ru", "1b", 0, 0, 0.5]], "relaxed_in": "r²SCAN", "before_relaxation": {"source": "a calculated one from the Alexandria database", "space_group": "P4/mmm", "cell": {"a": 3.455, "c": 9.57}, "sites": [["Ca", "1a", 0, 0, 0], ["Y", "2h", 0.5, 0.5, 0.3282], ["Ru", "1b", 0, 0, 0.5]]}}, "values": {"formation_energy_eV_per_atom": -0.219, "cohesive_energy_eV_per_atom": 4.37, "band_gap_eV": 0.0, "states_at_fermi_level_per_eV_per_atom": null, "unenhanced_sommerfeld_coefficient_mJ_per_K2_per_mol_of_atoms": null, "density_g_per_cm3": 4.64, "volume_Å3_per_atom": 28.51, "magnetic_order": "antiferromagnetic", "kind_of_order_is_decided_in_this_method": true, "net_moment_μB_per_formula_unit": 0.0, "dimensions_of_bonding": 3, "is_polar": false, "nearest_neighbours_Å": {"Y–Ru": 2.93, "Ca–Ca": 3.45}, "neighbours": {"Ca": "4 Ca at 3.45 Å and 8 Y at 3.99 Å [distorted cuboctahedron]", "Y": "4 Ru at 2.93 Å, 5 Y (1 at 3.26 and 4 at 3.45 Å) and 4 Ca at 3.99 Å", "Ru": "8 Y at 2.93 Å [cube]"}, "shortest_distances_of_other_pairs_Å": {"Ru–Ru": 3.45}, "energy_above_hull_meV_per_atom": null}, "notes_on_the_results": {"notes": ["The energy above the hull has no value, since the competing phases weren't searched for spins that no one atom holds, which could lower them too. Nor were the elements, so the formation energy may be too low. The crystal's state without spin lies at least 32 meV per atom above the hull, by our list of measured and predicted phases in the same method, and perhaps much more.", "The spin density's absolute value adds up to 1.05 μB per formula unit, and the moments within atomic spheres, without their signs, to 0.05. Before it's relaxed, this state lies 4.2 meV per atom below the one without spin, and 3.8 on a finer k-mesh. DFT often gives a metal weak moments that the real one lacks, so this one's may not be real.", "It has no gap, as the valence and conduction bands overlap, by at least 0.10 eV.", "No value is given for the states at the Fermi level or the Sommerfeld coefficient, since the states vary too steeply with energy there for an average to describe them."]}, "run_times": {"relaxation_and_ground_state": ["The learned potential PET-MAD, first guess at the structure, which DFT may not use (4 atoms): 10 s on 4 vCPUs (AMD EPYC).", "r²SCAN single point, 11 runs: from 6 s (4 atoms, 294 k-points, light settings) to 29 s (8 atoms, 144 k-points, spin-polarised, light settings) on 4 vCPUs (AMD EPYC), summing to 2.1 min.", "r²SCAN relaxation (4 atoms, 324 k-points, 4 steps): 13 s on 4 vCPUs (AMD EPYC).", "r²SCAN relaxation (4 atoms, 1,960 k-points, 5 steps): 10 s on 16 vCPUs (AMD EPYC).", "r²SCAN single point, 15 runs: from 4 s (4 atoms, 128 k-points, light settings) to 3.4 min (4 atoms, 4,536 k-points, spin-polarised) on 4 vCPUs (Intel Xeon), summing to 7.9 min.", "r²SCAN relaxation, 2 runs (4 atoms, spin-polarised): 98 s (324 k-points, 5 steps) and 3.3 min (1,960 k-points, 4 steps) on 4 vCPUs (Intel Xeon).", "r²SCAN single point with band energies, 4 runs (4 atoms, 1,960 k-points, spin-polarised): from 79 s (bands at 196 k-points) to 4.3 min (bands at 7 k-points) on 4 vCPUs (Intel Xeon), summing to 11 min.", "Together these used 1.8 vCPU-hours."]}}